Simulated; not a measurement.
{"material": "In(101) on Ni₂B(101) (CuAl₂ structure)", "family": "metal films on ceramics with which they would react", "design": {"metal": "In(101)", "substrate": "Ni2B(101)"}, "interface": "In(101) on Ni₂B(101) (CuAl₂ structure)", "metal_structure": "body-centred tetragonal", "model": "A clean film on a clean face, at 0 K. It is strained to a common cell with at least six of its atoms to a layer, and never to a smaller one or a multiple of that, even where the two lattices match, so it usually meets the face at many different sites. The work of adhesion is the work to part them, or twice the metal's surface energy if that is less. The contact angle follows from it by the Young–Dupré equation.", "method": "r²SCAN+rVV10 with PAW at 450 eV, in the DFT code. The learned potential PET-MAD searched for the face's reconstruction and the film's placing, and DFT relaxed the lowest that it found, with the ceramic's lower half held and the film's outer layers rigid. There is no dipole correction. Each material's crystal and surface energy, and an insulator's band edges, were calculated once beforehand, and aren't among this design's timed runs.", "check_against_measurements": {"summary": "This method failed its check. On 45 pairs that would react, changes in the work of adhesion were 1.3 J/m² from those of liquid drops, mostly read at second hand, where 0.45 was allowed and predicting none gives 0.94. Under half of the large changes had the right sign. The drops' works were divided by 0.78, for temperature. A real drop lies on the products of its reaction, while this film lies on the unreacted crystal. The angle was not scored, and the height and any barrier are unchecked.", "properties": {}}, "caution": "Some of these results are doubtful; see the notes after them.", "work_of_adhesion_J_per_m2": 1.03, "work_to_part_J_per_m2": 2.63, "work_to_part_before_sides_relax_J_per_m2": 3.03, "work_to_part_by_PET_MAD_J_per_m2": 2.19, "given_back_as_sides_relax_J_per_m2": {"film": 0.22, "ceramic": 0.18}, "contact_angle_degrees": 0, "metal_surface_energy_J_per_m2": 0.52, "ceramic_surface_energy_mean_of_both_faces_J_per_m2": 2.85, "first_layer_above_highest_ceramic_atom_angstrom": 1.69, "first_layer_to_nearest_ceramic_atom": {"In–Ni": {"least_angstrom": 2.49, "mean_angstrom": 2.58, "film_atoms": 8, "film_atoms_near_the_least": 8, "near_means_within_angstrom": 0.35}, "In–B": {"least_angstrom": 2.39, "mean_angstrom": 2.7, "film_atoms": 8, "film_atoms_near_the_least": 6, "near_means_within_angstrom": 0.35}}, "in_the_top_angstrom_of_a_cell_of_the_bare_face": "2 Ni and 1 B", "area_angstrom2": 79.5, "film_principal_strains": [0.0449, 0.0017], "angle_as_laid_between_film_shortest_in_plane_bond_and_face_shortest_repeat_degrees": 37.3, "k_mesh": [4, 2, 1], "crystals": ["Ni₂B is indexed in I4/mcm, with a = 4.919 Å, c = 4.199 Å, as DFT relaxed it. It started from the Crystallography Open Database's entry 1511265, which PET-MAD relaxed first."], "structure_relaxed_by_PET_MAD": {"cell_angstrom": [[-5.148, 3.915, 0.0], [-10.018, -7.831, 0.0], [0.0, 0.0, 29.331]], "elements": ["Ni", "Ni", "Ni", "Ni", "Ni", "B", "B", "B", "B", "B", "Ni", "Ni", "Ni", "Ni", "Ni", "Ni", "Ni", "Ni", "Ni", "Ni", "B", "B", "B", "B", "B", "Ni", "Ni", "Ni", "Ni", "Ni", "Ni", "Ni", "Ni", "Ni", "Ni", "B", "B", "B", "B", "B", "Ni", "Ni", "Ni", "Ni", "Ni", "Ni", "Ni", "Ni", "Ni", "Ni", "B", "B", "B", "B", "B", "Ni", "Ni", "Ni", "Ni", "Ni", "Ni", "Ni", "Ni", "Ni", "Ni", "B", "B", "B", "B", "B", "Ni", "Ni", "Ni", "Ni", "Ni", "Ni", "Ni", "Ni", "Ni", "Ni", "B", "B", "B", "B", "B", "Ni", "Ni", "Ni", "Ni", "Ni", "In", "In", "In", "In", "In", "In", "In", "In", "In", "In", "In", "In", "In", "In", "In", "In", "In", "In", "In", "In", "In", "In", "In", "In", "In", "In", "In", "In", "In", "In", "In", "In"], "positions_angstrom": [[-8.805, -0.518, 5.5], [-4.742, -0.518, 5.5], [-0.679, -0.518, 5.5], [-11.782, -4.434, 5.5], [-7.72, -4.434, 5.5], [-10.845, -1.009, 5.764], [-6.782, -1.009, 5.764], [-2.719, -1.009, 5.764], [-13.823, -4.924, 5.764], [-9.76, -4.924, 5.764], [-9.846, -2.883, 5.913], [-5.783, -2.883, 5.913], [-6.868, 1.032, 5.913], [-2.805, 1.032, 5.913], [-8.761, -6.798, 5.913], [-7.826, -2.293, 6.981], [-3.764, -2.293, 6.981], [-4.848, 1.622, 6.981], [-10.804, -6.208, 6.981], [-11.889, -2.293, 6.981], [-6.775, -4.103, 7.244], [-7.86, -0.188, 7.244], [-3.797, -0.188, 7.244], [-14.9, -4.103, 7.244], [-10.838, -4.103, 7.244], [-9.895, -0.715, 7.56], [-5.832, -0.715, 7.56], [-1.769, -0.715, 7.56], [-12.873, -4.63, 7.56], [-8.81, -4.63, 7.56], [-9.897, -2.791, 8.609], [-5.834, -2.791, 8.609], [-6.919, 1.124, 8.609], [-2.857, 1.124, 8.609], [-8.812, -6.707, 8.609], [-7.861, -3.292, 8.866], [-8.946, 0.624, 8.866], [-4.883, 0.624, 8.866], [-0.82, 0.624, 8.866], [-11.924, -3.292, 8.866], [-7.918, -1.2, 9.126], [-3.856, -1.2, 9.126], [-4.941, 2.716, 9.126], [-10.896, -5.115, 9.126], [-6.833, -5.115, 9.126], [-9.973, -0.635, 10.204], [-5.906, -0.626, 10.225], [-1.847, -0.627, 10.234], [-12.95, -4.554, 10.232], [-8.891, -4.555, 10.215], [-8.944, -2.464, 10.461], [-4.874, -2.463, 10.457], [-5.965, 1.448, 10.473], [-1.906, 1.449, 10.479], [-13.014, -2.475, 10.45], [-10.975, -2.965, 10.731], [-6.895, -2.961, 10.731], [-7.98, 0.971, 10.745], [-3.922, 0.971, 10.753], [-9.894, -6.858, 10.748], [-7.989, -1.12, 11.758], [-3.958, -1.118, 11.791], [-5.07, 2.79, 11.792], [-11.029, -5.042, 11.822], [-6.969, -5.048, 11.774], [-10.034, -1.625, 12.071], [-5.974, -1.624, 12.131], [-7.084, 2.277, 12.17], [-3.03, 2.291, 12.181], [-8.986, -5.532, 12.174], [-8.944, -3.43, 12.341], [-4.885, -3.423, 12.325], [-5.974, 0.482, 12.386], [-1.944, 0.487, 12.399], [-13.073, -3.411, 12.365], [-11.002, -2.871, 13.415], [-6.928, -2.893, 13.504], [-8.015, 1.003, 13.591], [-3.958, 1.048, 13.63], [-9.936, -6.75, 13.595], [-11.098, -0.856, 13.461], [-7.039, -0.861, 13.542], [-3.002, -0.845, 13.538], [-4.099, 3.132, 13.493], [-10.013, -4.684, 13.522], [-9.066, -1.269, 13.856], [-4.966, -1.383, 13.966], [-6.075, 2.605, 13.991], [-12.054, -5.09, 14.024], [-7.96, -5.148, 13.988], [-17.0, -3.278, 15.481], [-19.301, -1.21, 15.853], [-18.433, -5.648, 16.02], [-21.197, -3.565, 15.493], [-23.485, -6.674, 15.716], [-25.602, -3.716, 15.503], [-27.217, -6.861, 15.742], [-24.856, -9.267, 15.975], [-22.307, -3.046, 18.457], [-19.805, -4.856, 18.582], [-20.451, -8.178, 18.437], [-23.01, -6.207, 18.567], [-23.428, -9.788, 18.6], [-26.014, -7.725, 18.484], [-26.765, -11.045, 18.527], [-29.422, -9.168, 18.688], [-21.351, -1.42, 21.131], [-18.777, -3.378, 21.131], [-19.351, -6.803, 21.131], [-21.925, -4.846, 21.131], [-22.499, -8.272, 21.131], [-25.073, -6.314, 21.131], [-25.647, -9.74, 21.131], [-28.221, -7.782, 21.131], [-18.231, -5.33, 23.831], [-20.805, -3.373, 23.831], [-21.379, -6.799, 23.831], [-23.953, -4.841, 23.831], [-24.527, -8.267, 23.831], [-27.101, -6.309, 23.831], [-27.675, -9.735, 23.831], [-25.101, -11.693, 23.831]]}, "structure_relaxed_by_DFT": {"cell_angstrom": [[-5.148, 3.915, 0.0], [-10.018, -7.831, 0.0], [0.0, 0.0, 29.331]], "elements": ["Ni", "Ni", "Ni", "Ni", "Ni", "B", "B", "B", "B", "B", "Ni", "Ni", "Ni", "Ni", "Ni", "Ni", "Ni", "Ni", "Ni", "Ni", "B", "B", "B", "B", "B", "Ni", "Ni", "Ni", "Ni", "Ni", "Ni", "Ni", "Ni", "Ni", "Ni", "B", "B", "B", "B", "B", "Ni", "Ni", "Ni", "Ni", "Ni", "Ni", "Ni", "Ni", "Ni", "Ni", "B", "B", "B", "B", "B", "Ni", "Ni", "Ni", "Ni", "Ni", "Ni", "Ni", "Ni", "Ni", "Ni", "B", "B", "B", "B", "B", "Ni", "Ni", "Ni", "Ni", "Ni", "Ni", "Ni", "Ni", "Ni", "Ni", "B", "B", "B", "B", "B", "Ni", "Ni", "Ni", "Ni", "Ni", "In", "In", "In", "In", "In", "In", "In", "In", "In", "In", "In", "In", "In", "In", "In", "In", "In", "In", "In", "In", "In", "In", "In", "In", "In", "In", "In", "In", "In", "In", "In", "In"], "positions_angstrom": [[-8.805, -0.518, 5.5], [-4.742, -0.518, 5.5], [-0.679, -0.518, 5.5], [-11.782, -4.434, 5.5], [-7.72, -4.434, 5.5], [-10.845, -1.009, 5.764], [-6.782, -1.009, 5.764], [-2.719, -1.009, 5.764], [-13.823, -4.924, 5.764], [-9.76, -4.924, 5.764], [-9.846, -2.883, 5.913], [-5.783, -2.883, 5.913], [-6.868, 1.032, 5.913], [-2.805, 1.032, 5.913], [-8.761, -6.798, 5.913], [-7.826, -2.293, 6.981], [-3.764, -2.293, 6.981], [-4.848, 1.622, 6.981], [-10.804, -6.208, 6.981], [-11.889, -2.293, 6.981], [-6.775, -4.103, 7.244], [-7.86, -0.188, 7.244], [-3.797, -0.188, 7.244], [-14.9, -4.103, 7.244], [-10.838, -4.103, 7.244], [-9.895, -0.715, 7.56], [-5.832, -0.715, 7.56], [-1.769, -0.715, 7.56], [-12.873, -4.63, 7.56], [-8.81, -4.63, 7.56], [-9.897, -2.791, 8.609], [-5.834, -2.791, 8.609], [-6.919, 1.124, 8.609], [-2.857, 1.124, 8.609], [-8.812, -6.707, 8.609], [-7.861, -3.292, 8.866], [-8.946, 0.624, 8.866], [-4.883, 0.624, 8.866], [-0.82, 0.624, 8.866], [-11.924, -3.292, 8.866], [-7.918, -1.2, 9.126], [-3.856, -1.2, 9.126], [-4.941, 2.716, 9.126], [-10.896, -5.115, 9.126], [-6.833, -5.115, 9.126], [-9.975, -0.634, 10.194], [-5.908, -0.629, 10.217], [-1.851, -0.632, 10.227], [-12.953, -4.557, 10.22], [-8.895, -4.558, 10.205], [-8.939, -2.472, 10.446], [-4.876, -2.466, 10.452], [-5.963, 1.438, 10.456], [-1.905, 1.445, 10.472], [-13.013, -2.478, 10.438], [-10.972, -2.97, 10.724], [-6.896, -2.967, 10.723], [-7.982, 0.962, 10.74], [-3.921, 0.957, 10.744], [-9.895, -6.863, 10.741], [-7.985, -1.127, 11.736], [-3.957, -1.124, 11.779], [-5.066, 2.783, 11.761], [-11.018, -5.044, 11.808], [-6.966, -5.05, 11.756], [-10.025, -1.638, 12.027], [-5.968, -1.636, 12.095], [-7.082, 2.267, 12.128], [-3.016, 2.281, 12.117], [-8.973, -5.544, 12.123], [-8.941, -3.447, 12.32], [-4.886, -3.437, 12.311], [-5.985, 0.468, 12.37], [-1.939, 0.474, 12.378], [-13.06, -3.412, 12.336], [-10.98, -2.881, 13.415], [-6.91, -2.899, 13.489], [-8.013, 0.996, 13.591], [-3.949, 1.047, 13.601], [-9.913, -6.762, 13.594], [-11.093, -0.872, 13.424], [-7.042, -0.876, 13.514], [-2.991, -0.863, 13.508], [-4.082, 3.122, 13.433], [-9.996, -4.699, 13.505], [-9.059, -1.294, 13.816], [-4.97, -1.361, 13.95], [-6.068, 2.604, 13.957], [-12.071, -5.068, 13.983], [-7.957, -5.155, 13.971], [-17.038, -3.264, 15.371], [-19.316, -1.133, 15.793], [-18.448, -5.611, 16.014], [-21.208, -3.522, 15.446], [-23.518, -6.762, 15.627], [-25.56, -3.708, 15.437], [-27.151, -6.885, 15.735], [-24.819, -9.383, 15.977], [-22.453, -3.048, 18.386], [-19.96, -4.808, 18.432], [-20.482, -8.176, 18.34], [-23.049, -6.238, 18.436], [-23.33, -9.853, 18.482], [-25.968, -7.827, 18.398], [-26.779, -11.076, 18.368], [-29.451, -9.282, 18.569], [-21.325, -1.393, 20.928], [-18.751, -3.35, 20.928], [-19.325, -6.776, 20.928], [-21.899, -4.819, 20.928], [-22.473, -8.244, 20.928], [-25.047, -6.287, 20.928], [-25.621, -9.713, 20.928], [-28.195, -7.755, 20.928], [-18.205, -5.303, 23.628], [-20.779, -3.346, 23.628], [-21.353, -6.772, 23.628], [-23.927, -4.814, 23.628], [-24.501, -8.24, 23.628], [-27.075, -6.282, 23.628], [-27.649, -9.708, 23.628], [-25.075, -11.666, 23.628]]}, "work_of_adhesion_is_capped": "The calculated work to part is larger than the metal's own work of cohesion, so the work of adhesion is the latter. The work to part is the interface's, and a margin of under about 0.1 J/m² doesn't settle which would break first.", "notes_on_the_results": {"warnings": ["The first layer's atoms have moved sideways against one another by 1.1 Å in rms, so that layer has turned or rearranged under the rest of the film, and the results are for that structure. In PET-MAD this placing takes 2.19 J/m² to part, against a median of 2.17 for all 16.", "By PET-MAD's energies of known phases, these two would react, by 0.05 eV an atom. This is their contact before any new phase has grown."]}, "run_times": ["search of a film's placings with PET-MAD (122 atoms): 133 s on 16 vCPUs (AMD EPYC).", "r²SCAN+rVV10 relaxation of a slab, 5 runs (32 to 122 atoms): 24 to 342 s each on 16 vCPUs (AMD EPYC)."]}